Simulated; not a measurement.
{"formula": "PaO(OH)Se", "space_group": "P2_1/m", "property": "orbital make-up of the electronic states", "method": {"name": "r²SCAN, with Löwdin's projections of the states", "program": "our DFT code", "known_error": "In our tests on 61 crystals, our DFT code and VASP agreed within 0.05 eV on a centre and 1 point on a share nine times in ten, but another choice of orbitals often changes a share by 10 to 60% of itself, and typically moves a centre by 0.1 eV, or by 0.3 for an early metal's d and 0.7 for a metal's p."}, "notes": ["Our DFT code projects the states on free atoms' orbitals, made orthogonal by Löwdin's method, and our own script averages over energy, so counts and shares are approximate.", "A shell's centre is the mean energy of the middle 80% of its filled states, over all its element's atoms, and its marks are the means around their 10% and 90% points. Its count includes its share of the bonds, so a formally empty shell has one too.", "What a shell has below the lowest energy that is counted, as in the 2s bands of N, O and F, is left out, so its count can be short.", "Energies are from the valence-band top, and states are counted down to −12 eV. A shell may have gaps between its marks, so its centre is a mean and needn't be a level. Weight in a distant band can pull a mark far out, and the centre too.", "In reality the 5f states of Pa are much changed by spin–orbit coupling and by correlation, which are left out, so their figures are only a rough guide.", "The shares of the highest filled and the lowest empty state are means over any states that are degenerate with them. Those within 0.3 eV can differ, since a flatter band nearby can outweigh that state.", "The rest of the states lies in shells that aren't named, such as most elements' outer s, or in no orbital, as between the atoms. Most metals' empty p shells aren't projected on, so their neighbours' counts and shares take in part of that weight.", "The d shell of Pa is wide enough to take in part of the neighbours' states, so its weight in the filled states can be too high.", "These states are calculated without spin–orbit coupling, which would split Se 4p, and could mix or swap the make-up of the band edges.", "The remaining notes are on the crystal's structure and ground state.", "Few compounds of Pa have been made, so a missing competing phase is likelier than usual.", "The ground state's two gaps alone don't show whether spin–orbit coupling has inverted the bands.", "Where empty 5f levels set the gap, that in r²SCAN can be far narrower than a hybrid functional's, and we haven't tested it against measurement.", "With spin–orbit coupling a gap in r²SCAN is usually too narrow, unless the bands are inverted, so it needn't be nearer the real one than the gap without."], "values": {"filled_shells": {"Pa 6d": {"electrons_per_atom": 1.7, "centre_eV": -4.69, "lower_mark_eV": -7.2, "upper_mark_eV": -1.9}, "Pa 5f": {"electrons_per_atom": 1.5, "centre_eV": -3.27, "lower_mark_eV": -5.7, "upper_mark_eV": -1.1}, "O 2p": {"electrons_per_atom": 4.7, "centre_eV": -5.01, "lower_mark_eV": -7.8, "upper_mark_eV": -3.2}, "H 1s": {"electrons_per_atom": 0.3, "centre_eV": -8.1, "lower_mark_eV": -8.6, "upper_mark_eV": -5.8}, "Se 4p": {"electrons_per_atom": 4.3, "centre_eV": -2.35, "lower_mark_eV": -4.6, "upper_mark_eV": -1.1}}, "shares_within_0.3_eV_of_the_valence_band_top_percent": {"Se 4p": 66, "Pa 5f": 20, "O 2p": 7, "Pa 6d": 6, "the rest": 2}, "shares_within_0.3_eV_of_the_conduction_band_bottom_percent": {"Pa 5f": 94, "Pa 6d": 2, "Se 4p": 1, "O 2p": 1, "the rest": 1}, "shares_of_the_highest_filled_state_percent": {"Se 4p": 74, "Pa 5f": 10, "Pa 6d": 7, "O 2p": 7, "the rest": 3}, "shares_of_the_lowest_empty_state_percent": {"Pa 5f": 98, "O 2p": 1}}, "structure": {"cell": {"a": 5.473, "b": 3.729, "c": 6.79, "beta": 101.69}, "sites": [["Pa", "2e", 0.1743, 0.25, 0.2187], ["O", "2e", 0.0628, 0.25, 0.8857], ["O", "2e", 0.6088, 0.25, 0.8685], ["H", "2e", 0.428, 0.25, 0.8278], ["Se", "2e", 0.7364, 0.25, 0.4332]], "relaxed_in": "r²SCAN", "starting_structure": "a calculated one from the Alexandria database"}, "ground_state": {"method": "r²SCAN", "program": "our DFT code", "energy_above_hull_meV_per_atom": 58, "magnetic_order": "none"}, "run_times": {"this_property": ["Our DFT code, r²SCAN single point with density of states (10 atoms, 240 k-points, 1,485-point k-mesh for the density of states): 22 s on 16 vCPUs (Intel Xeon)."]}}